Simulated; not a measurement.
{"formula": "GdY2PdPt2In3", "space_group": "Amm2", "property": "Bader charges", "method": {"name": "r²SCAN, with Bader's analysis of the density", "program": "our DFT code", "known_error": "In our tests on over 100 crystals, our DFT code's and VASP's mean charges of an element differed by 0.01 e in the median, and by about 0.3 e at most, in perchlorates, where our DFT code's match a calculation with all the electrons."}, "notes": ["A Bader charge is not an oxidation state: in a salt it's usually smaller, and in an alloy it also counts how the atoms share the space.", "Our own script averages the atoms' charges, and gives any maximum of the density on a bond between two like atoms of a non-metal or metalloid to those atoms.", "Electrons between the atoms, as in an electride, count as an atom's unless the density has a maximum there.", "The values leave out spin–orbit coupling.", "The remaining notes are on the crystal's structure and ground state.", "r²SCAN can choose the wrong magnetic order in a metal."], "caution": "The crystal's structure or ground state is in some doubt; see the notes after the results.", "values": {"mean_charges_e": {"Gd": 1.57, "Y": 1.73, "Pd": -1.17, "Pt": -1.85, "In": -0.06}, "mean_basin_volumes_Å3": {"Gd": 17.5, "Y": 15.5, "Pd": 22.5, "Pt": 28.8, "In": 22.5}}, "structure": {"cell": {"a": 3.834, "b": 13.316, "c": 7.679}, "sites": [["Gd", "2a", 0, 0, 0], ["Y", "4d", 0, 0.2056, 0.3826], ["Pd", "2a", 0, 0, 0.5887], ["Pt", "4e", 0.5, 0.1668, 0.0884], ["In", "2b", 0.5, 0, 0.3326], ["In", "4e", 0.5, 0.1292, 0.7161]], "relaxed_in": "r²SCAN", "starting_structure": "a calculated one from the Open Quantum Materials Database"}, "ground_state": {"method": "r²SCAN", "program": "our DFT code", "energy_above_hull_meV_per_atom": 1, "magnetic_order": "antiferromagnetic", "kind_of_order_is_decided_in_this_method": false}, "notes_on_the_results": {"notes": ["The remaining notes are on the crystal's structure and ground state.", "The magnetic order is undecided, since the lowest states are too close to rank with confidence."]}, "run_times": {"this_property": ["Our DFT code, r²SCAN single point with Bader charges (18 atoms, 270 k-points, spin-polarised): 17 min on 16 vCPUs (Intel Xeon)."]}}